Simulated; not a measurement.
{"material": "amorphous Si₇₆Sr₂₄ oxide", "nominal_atomic_percent": {"O": 63.77, "Si": 27.54, "Sr": 8.7}, "how_its_cells_were_made": "The learned potential PET-MAD-S 1.6 cooled 6 melts of about 101 atoms (starting temperature 3600 to 4500 K) at 80 to 99 K/ps, with its pressure corrected to DFT's, to 45% of their starting temperature, and then to 300 K in a few ps. VASP, in r²SCAN+rVV10 without spin, then relaxed each glass's atoms and volume at 0 K. Springs kept the hot anions from pairing. So fast a quench leaves more disorder than a real glass has, and the composition may really crystallise or unmix.", "cell": "Number 5 of 6. One cell's values scatter about the glass's.", "atoms_in_the_cell": {"O": 63, "Si": 27, "Sr": 9}, "structure": {"method": "A learned potential's quench, last relaxed in r²SCAN+rVV10 by our DFT code.", "cubic_cell_side_angstrom": 11.357, "positions_angstrom": {"O": [[7.57, 0.88, 10.52], [0.94, 7.26, 6.79], [9.81, 7.61, 2.26], [4.85, 9.55, 6.62], [5.18, 8.65, 10.43], [6.95, 3.91, 8.95], [5.97, 7.45, 8.14], [2.5, 3.31, 5.65], [6.18, 7.91, 4.78], [4.93, 0.33, 0.16], [7.5, 5.73, 3.37], [0.33, 9.59, 1.87], [7.66, 0.85, 5.59], [7.68, 9.73, 10.23], [5.82, 2.65, 11.06], [6.34, 5.12, 11.29], [0.7, 10.18, 10.72], [2.64, 0.9, 7.84], [9.41, 3.94, 3.54], [11.3, 6.42, 8.96], [9.06, 9.98, 1.27], [4.33, 6.29, 9.95], [4.04, 0.29, 2.65], [5.05, 1.68, 4.65], [3.23, 7.71, 5.73], [1.78, 7.9, 0.34], [10.03, 4.2, 8.52], [10.15, 2.07, 7.11], [2.45, 2.15, 10.34], [0.79, 0.63, 6.04], [2.21, 9.87, 6.9], [3.45, 8.18, 8.42], [10.42, 2.01, 2.02], [9.72, 9.77, 3.76], [0.98, 2.92, 8.35], [6.95, 3.29, 4.29], [3.16, 0.12, 5.18], [8.36, 3.49, 11.27], [0.09, 4.19, 6.2], [10.24, 1.61, 4.57], [2.76, 10.3, 0.92], [7.48, 9.61, 6.11], [6.79, 1.16, 1.75], [4.53, 3.95, 3.24], [9.77, 10.95, 6.41], [7.74, 0.04, 8.07], [8.27, 4.87, 5.82], [0.65, 3.43, 3.71], [9.91, 8.57, 10.68], [11.07, 4.7, 10.94], [3.62, 4.84, 0.57], [3.61, 3.22, 8.12], [1.73, 5.67, 4.77], [5.29, 9.5, 1.56], [5.06, 6.96, 1.09], [5.01, 3.95, 5.92], [8.9, 6.06, 10.06], [9.84, 11.06, 9.66], [7.36, 8.01, 0.63], [11.21, 9.02, 8.46], [2.99, 5.47, 7.02], [9.66, 7.38, 7.0], [5.59, 10.48, 4.39]], "Si": [[5.75, 8.34, 0.53], [10.17, 9.17, 2.35], [8.54, 9.02, 0.07], [1.41, 9.39, 0.65], [11.02, 7.54, 7.77], [6.36, 1.21, 0.25], [8.04, 4.52, 4.28], [1.23, 4.13, 5.04], [10.53, 2.75, 3.4], [10.8, 9.69, 9.86], [8.14, 11.03, 6.52], [3.45, 8.84, 6.94], [10.26, 5.36, 9.72], [4.25, 10.73, 1.29], [2.23, 0.08, 6.51], [2.17, 6.54, 6.09], [8.2, 11.11, 9.58], [3.57, 3.98, 6.7], [4.82, 7.66, 9.16], [4.46, 0.27, 4.23], [5.98, 9.31, 5.48], [6.97, 3.77, 10.54], [11.03, 3.38, 7.54], [10.58, 0.92, 6.0], [4.83, 5.69, 0.04], [2.44, 2.23, 8.77], [5.33, 3.24, 4.4]], "Sr": [[1.85, 5.94, 10.57], [8.37, 0.39, 3.22], [7.78, 6.09, 7.93], [8.79, 5.65, 1.17], [3.62, 2.58, 1.07], [5.02, 6.35, 3.49], [7.36, 2.79, 6.94], [8.77, 7.67, 4.7], [10.4, 2.29, 11.05]]}}, "density": {"method": "The volume that VASP's r²SCAN+rVV10 gave after the learned potential's quench.", "known_error": "It was 4% from the measured density (root mean square) in 45 oxide glasses and dense films.", "g_per_cm3": 2.9}, "thermal_conductivity": {"method": "Calculated by the harmonic theory of Allen and Feldman, in r²SCAN+rVV10 without spin, by our plane-wave PAW DFT code. That relaxed the cell's atoms again at its volume, to 0.003 eV/Å, and found its force constants by perturbation theory, at 500 eV and Γ. They were interpolated to 4×4×4 wavevectors, with the long-ranged forces of the Born charges. A mode's diffusivity sums its couplings to the others by the heat flux, and we gave that sum's delta function a Gaussian's standard deviation of 1.4 meV, which is four spacings of the lower half of the modes. The modes have Bose–Einstein statistics, and the structure is frozen at every temperature. Anharmonicity, the long free paths of sound waves, any electrons' heat and a film's interfaces are left out.", "known_error": "It usually reads low, and it failed its check on films. For about 55 bulk oxide glasses at room temperature, it gave a median 0.8 of the measured value, and 0.65 to 1.1 for eight in ten. About a quarter of those were measured as diffusivities, which we multiplied by our own heat capacities. For 19 oxide and nitride films the median was 0.8 too, but that range was 0.5 to 1.6, and it predicted the changes between one laboratory's films no better than assuming none. In–Zn and In–Ga–Zn oxides read 0.45 to 0.75, and no oxide of Hf or Zr could be checked. Other temperatures are nearly unchecked, and the cold values can be much lower still, as Si₃N₄'s was at 100 K.", "at_300_k_w_per_m_k": 0.664, "along_x_y_and_z_at_300_k_w_per_m_k": [0.751, 0.72, 0.521], "by_temperature_w_per_m_k": {"100 K": 0.355, "150 K": 0.474, "200 K": 0.557, "250 K": 0.618, "300 K": 0.664, "400 K": 0.728, "500 K": 0.77, "600 K": 0.797}}, "dielectric_response": {"method": "Perturbation theory in r²SCAN+rVV10 by our DFT code, on a shifted 2×2×2 mesh, with the ions' part from the harmonic modes at Γ. One soft mode can dominate that part in a cell.", "known_error": "These weren't themselves checked against measurements. In 356 oxide cells both constants were a median 2% above those of a method in VASP, whose static constant erred by about 25% against measured oxides. That one was 1.6 to 1.8 times too high for five of nine films with much La or Zr, and only 0.4 to 0.6 of the four highest measured constants, those of Nb₂O₅, SrTa₂O₆, LaLuO₃ and a bismuth borate.", "electronic_dielectric_constant": 2.4, "static_dielectric_constant": 6.42, "mean_born_charges_e": {"O": -1.68, "Si": 3.12, "Sr": 2.4}}, "run_times": ["r²SCAN+rVV10 relaxation, perturbation theory with a field and Allen–Feldman sums in our DFT code (99 atoms): 404 s on 16 vCPUs (AMD EPYC)."]}